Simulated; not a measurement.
{"material": "amorphous SiO₂/largely crystalline HfO₂ with an oxide layer of 75% W and 25% Rb", "family": "dipole layers between amorphous silica and largely crystalline hafnia", "design": {"dopant": "W", "codopant": "Rb", "share": 25}, "added_cations_1e14_per_cm2": {"Rb": 1.81, "W": 5.44}, "method": "Learned potentials made this structure. NEP89 quenched the two films, and PET-MAD relaxed them, and then, with every mass set to 25 u, melted the middle of the stack at 5000 K, held it at 3200 K for 4.5 ps, cooled it to 1400 K in 9 ps and then to 100 K, and relaxed it. r²SCAN at 500 eV (PAW, Γ point, dipole correction) then relaxed it for up to 12 steps, towards 0.12 eV/Å. Atoms tagged 0 stayed where the potentials put them, and those tagged 2 moved as one body. The undoped stacks' and crystalline oxides' values were calculated beforehand in the DFT code, with the same PAW files. A threshold shift is the vacuum step of a blank, which is the same stack with a layer of HfO₂, less this stack's.", "check_against_measurements": "This method missed its check: for six elements, differences between mean shifts were 0.32 V off, where 0.25 was allowed and predicting no change gives 0.44. That supports a large change's direction, and not its size. The other quantities are unchecked. No measured shift was compared for Rb. No measured shift was compared for W.", "limits": "There is no silicon channel, gate metal or fixed charge, and the layer was put at the interface by hand. The potentials have no explicit long-range electrostatics. PET-MAD's energies favour large dipoles more than r²SCAN's do, so it probably exaggerates differences between layers. The slab's free faces can set its gap. The melt's height is fixed by an assumed volume for each oxide, which the added thickness mostly repeats.", "note": "This is one small glass. Its step scatters from glass to glass by 0.6 to 1.2 V, depending on the layer, so only the mean of many is a prediction. A state's shares are as the DFT code divides it among the atoms, and another division would give other shares.", "zero_of_the_shifts": "The blank only adds HfO₂ to HfO₂, which should shift nothing, yet its vacuum step lies 0.26 ± 0.05 V from that of the stack with no layer, for an unknown cause. So the zero of these shifts is unsure by about that much, and those from the blank were mostly more negative than the measured ones.", "threshold_shift_of_all_cells_V": {"mean": -0.943, "standard_error": 0.091, "cells": 125, "mean_from_the_stack_with_no_layer": -0.665}, "r2SCAN": {"vacuum_step_hafnia_less_silica_eV": 0.561, "slab_gap_eV": 2.273, "highest_filled_state_shares": {"Si": 0.0, "O": 0.95, "Hf": 0.05, "W": 0.0, "Rb": 0.0}, "lowest_empty_state_shares": {"Si": 0.0, "O": 0.41, "Hf": 0.01, "W": 0.58, "Rb": 0.0}, "threshold_shift_V": -2.402, "largest_force_left_eV_per_angstrom": 0.243, "dopants": {"Rb": {"effective_coordination_number": 4.01, "oxygen_bond_angstrom": 2.825, "share_of_its_oxygens_on_Si": 0.0, "share_of_its_oxygens_on_Hf": 0.38}, "W": {"effective_coordination_number": 4.04, "oxygen_bond_angstrom": 1.799, "share_of_its_oxygens_on_Si": 0.0, "share_of_its_oxygens_on_Hf": 0.38}}, "Si_O_Si_bridges": 48, "oxygens_on_one_Si": 0, "O_O_bonds": 0}, "structure_from_the_learned_potentials": {"cell_angstrom": [10.5, 10.5, 31.0], "elements": "Si O O O O Si Si O O O Si O Si O O Si Si O Si Si O O O O O O O Si O O Si O O O O O O O Si O Si Si O O Si O Si O O O O Si O O O O Si O O O Si O O Si O O Si O O Si Si Si O O O O Hf O O Hf Hf O O O O O Hf O O O O O Hf O O O Hf O O O O O O Hf O O Hf Hf Hf O O O O O Hf O O Hf Hf Hf O O Hf O O Hf O O O O Hf Hf O O Hf O Hf O Hf Hf O Hf Hf O O O W O Rb W O O O O W O Rb O O O W O O O O O O W O O W", "tags": "111110100100100011010101010011010011110010011010100100100001111001011011112111211211121112121122212211112122121221111112222221212122112222122222111111111111111111111111111", "positions_angstrom": [[8.438, 2.863, 12.717], [6.804, 7.855, 12.384], [2.018, 8.267, 11.409], [8.557, 9.651, 12.906], [8.598, 4.36, 13.295], [1.683, 9.349, 6.154], [9.22, 6.776, 9.862], [3.358, 4.165, 8.75], [4.925, 0.256, 5.911], [8.76, 8.067, 10.74], [9.61, 0.079, 6.338], [5.833, 0.377, 8.378], [3.235, 1.921, 11.673], [0.012, 7.313, 9.03], [5.95, 8.423, 5.582], [5.747, 9.278, 8.648], [8.06, 1.82, 10.192], [2.299, 3.158, 12.195], [7.364, 8.308, 6.426], [6.004, 1.346, 12.172], [2.105, 6.207, 7.997], [0.521, 4.983, 12.907], [8.967, 1.576, 6.16], [9.569, 1.731, 13.082], [4.511, 8.769, 7.703], [5.608, 8.948, 10.208], [7.072, 8.589, 8.009], [4.584, 9.181, 6.108], [9.013, 0.613, 10.75], [2.787, 0.398, 11.999], [1.116, 0.447, 8.459], [4.629, 2.152, 12.45], [8.209, 4.13, 6.85], [3.106, 8.949, 5.431], [9.171, 6.989, 13.169], [2.87, 5.853, 12.494], [6.527, 1.489, 10.641], [5.749, 10.288, 12.479], [8.014, 2.541, 7.082], [8.266, 6.064, 8.751], [8.379, 8.147, 12.33], [0.682, 6.831, 7.625], [0.907, 7.991, 6.547], [0.429, 10.072, 12.329], [5.642, 8.819, 11.829], [1.533, 2.036, 8.444], [9.519, 0.302, 12.282], [8.243, 2.182, 8.654], [1.572, 4.983, 10.413], [2.145, 10.183, 7.466], [6.48, 2.259, 6.674], [1.693, 9.855, 11.392], [10.131, 0.107, 7.896], [10.202, 5.732, 6.969], [9.567, 6.665, 17.195], [7.892, 6.78, 6.257], [8.597, 5.654, 7.201], [3.987, 2.076, 7.484], [8.492, 9.428, 6.018], [9.428, 5.626, 10.986], [1.81, 4.704, 11.998], [3.618, 6.555, 10.124], [8.475, 3.093, 11.106], [5.31, 1.259, 7.115], [0.48, 10.253, 5.46], [3.518, 1.972, 10.101], [3.064, 2.584, 8.682], [1.325, 10.327, 9.912], [4.34, 8.026, 12.314], [2.675, 5.5, 9.317], [3.212, 7.174, 11.584], [9.526, 5.506, 12.595], [0.226, 0.208, 21.879], [8.969, 5.471, 19.97], [1.961, 9.325, 23.756], [3.895, 9.978, 18.085], [5.454, 1.7, 21.451], [1.948, 8.31, 19.84], [8.959, 9.325, 23.754], [3.644, 9.452, 20.195], [1.907, 6.923, 21.411], [3.711, 8.999, 25.568], [3.817, 5.455, 21.835], [0.17, 10.376, 15.188], [8.944, 0.125, 20.002], [1.957, 1.352, 23.554], [0.202, 4.22, 20.258], [0.174, 5.487, 21.927], [5.481, 10.128, 15.869], [5.46, 4.073, 23.754], [7.264, 2.738, 21.684], [8.961, 4.077, 23.757], [5.447, 6.898, 21.435], [3.726, 0.191, 21.844], [3.71, 1.306, 25.508], [0.209, 6.558, 25.519], [3.712, 10.438, 24.038], [5.563, 0.42, 19.872], [7.21, 6.557, 25.514], [1.961, 4.077, 23.753], [6.86, 6.859, 17.552], [7.174, 0.244, 21.931], [5.427, 8.416, 20.063], [7.136, 9.533, 20.308], [0.213, 3.747, 25.567], [7.289, 7.998, 21.665], [5.46, 7.853, 25.144], [0.209, 10.44, 24.039], [7.258, 4.187, 20.213], [7.209, 3.747, 25.569], [0.181, 2.749, 21.705], [0.209, 9.001, 25.567], [8.958, 1.353, 23.557], [3.668, 2.716, 21.727], [3.597, 4.168, 20.219], [5.442, 3.194, 20.047], [1.922, 5.524, 20.036], [8.972, 1.608, 21.415], [8.926, 6.794, 21.453], [8.959, 7.853, 25.145], [8.961, 6.604, 23.56], [3.712, 6.557, 25.516], [5.46, 2.601, 25.144], [5.458, 1.352, 23.558], [0.21, 1.307, 25.51], [1.942, 1.63, 21.447], [7.208, 8.998, 25.568], [0.061, 8.019, 21.439], [5.458, 6.6, 23.56], [0.022, 9.546, 17.941], [8.96, 2.602, 25.143], [1.959, 7.854, 25.148], [6.997, 4.177, 17.981], [7.18, 5.446, 21.893], [0.21, 5.192, 24.045], [5.461, 9.323, 23.752], [3.711, 5.191, 24.043], [7.211, 1.306, 25.515], [0.299, 9.582, 20.114], [7.211, 5.189, 24.042], [1.959, 6.604, 23.563], [1.96, 2.602, 25.14], [7.211, 10.44, 24.041], [3.71, 3.748, 25.568], [8.691, 8.094, 19.465], [8.286, 1.218, 16.56], [9.742, 0.007, 16.607], [7.071, 2.091, 13.129], [1.703, 7.219, 16.778], [0.198, 3.369, 16.777], [1.935, 3.024, 19.921], [9.009, 3.64, 16.199], [5.005, 5.746, 16.027], [6.95, 9.521, 18.14], [7.268, 2.893, 16.757], [8.586, 9.018, 16.266], [3.897, 3.639, 14.827], [1.307, 3.778, 15.519], [3.646, 7.969, 21.683], [5.711, 5.733, 19.759], [5.508, 10.488, 17.537], [5.864, 1.815, 17.465], [4.014, 7.252, 18.055], [1.918, 0.294, 19.94], [0.475, 4.446, 18.127], [8.971, 2.972, 19.815], [0.289, 1.627, 17.25], [5.037, 5.895, 17.762], [6.5, 3.41, 15.342], [3.944, 4.49, 18.172], [8.351, 7.779, 17.667]]}, "structure_after_r2SCAN": {"cell_angstrom": [10.5, 10.5, 31.0], "elements": "Si O O O O Si Si O O O Si O Si O O Si Si O Si Si O O O O O O O Si O O Si O O O O O O O Si O Si Si O O Si O Si O O O O Si O O O O Si O O O Si O O Si O O Si O O Si Si Si O O O O Hf O O Hf Hf O O O O O Hf O O O O O Hf O O O Hf O O O O O O Hf O O Hf Hf Hf O O O O O Hf O O Hf Hf Hf O O Hf O O Hf O O O O Hf Hf O O Hf O Hf O Hf Hf O Hf Hf O O O W O Rb W O O O O W O Rb O O O W O O O O O O W O O W", "tags": "111110100100100011010101010011010011110010011010100100100001111001011011112111211211121112121122212211112122121221111112222221212122112222122222111111111111111111111111111", "positions_angstrom": [[8.426, 2.897, 12.748], [6.8, 7.869, 12.382], [2.021, 8.287, 11.405], [8.548, 9.677, 12.874], [8.595, 4.405, 13.285], [1.683, 9.349, 6.154], [9.216, 6.784, 9.864], [3.358, 4.165, 8.75], [4.925, 0.256, 5.911], [8.736, 8.078, 10.72], [9.61, 0.079, 6.338], [5.833, 0.377, 8.378], [3.237, 1.941, 11.683], [0.012, 7.313, 9.03], [5.95, 8.423, 5.582], [5.747, 9.278, 8.648], [8.075, 1.839, 10.206], [2.283, 3.166, 12.176], [7.364, 8.308, 6.426], [6.007, 1.376, 12.202], [2.105, 6.207, 7.997], [0.529, 4.995, 12.91], [8.967, 1.576, 6.16], [9.539, 1.744, 13.096], [4.511, 8.769, 7.703], [5.608, 8.967, 10.212], [7.072, 8.589, 8.009], [4.584, 9.181, 6.108], [9.059, 0.648, 10.737], [2.794, 0.414, 11.992], [1.116, 0.447, 8.459], [4.633, 2.19, 12.439], [8.209, 4.13, 6.85], [3.106, 8.949, 5.431], [9.189, 7.028, 13.146], [2.89, 5.869, 12.475], [6.553, 1.483, 10.671], [5.746, 10.312, 12.5], [8.014, 2.541, 7.082], [8.266, 6.064, 8.751], [8.376, 8.168, 12.318], [0.682, 6.831, 7.625], [0.907, 7.991, 6.547], [0.434, 10.099, 12.348], [5.645, 8.846, 11.837], [1.533, 2.036, 8.444], [9.522, 0.327, 12.283], [8.243, 2.182, 8.654], [1.576, 4.999, 10.419], [2.145, 10.183, 7.466], [6.48, 2.259, 6.674], [1.692, 9.876, 11.403], [10.131, 0.107, 7.896], [10.202, 5.732, 6.969], [10.798, 7.412, 17.635], [7.892, 6.78, 6.257], [8.597, 5.654, 7.201], [3.987, 2.076, 7.484], [8.492, 9.428, 6.018], [9.445, 5.644, 10.987], [1.822, 4.716, 12.011], [3.618, 6.568, 10.11], [8.466, 3.111, 11.127], [5.31, 1.259, 7.115], [0.48, 10.253, 5.46], [3.517, 1.978, 10.1], [3.064, 2.584, 8.682], [1.321, 10.33, 9.913], [4.341, 8.044, 12.31], [2.675, 5.5, 9.317], [3.214, 7.194, 11.571], [9.542, 5.537, 12.602], [1.186, 0.84, 22.372], [9.941, 6.106, 20.441], [2.934, 9.961, 24.25], [4.808, 10.581, 18.619], [6.419, 2.326, 21.937], [2.933, 8.929, 20.321], [9.932, 9.961, 24.249], [4.624, 10.088, 20.745], [2.883, 7.54, 21.901], [4.684, 9.634, 26.063], [4.811, 6.086, 22.283], [1.256, 10.871, 15.586], [9.918, 0.75, 20.485], [2.93, 1.988, 24.049], [1.169, 4.832, 20.726], [1.15, 6.106, 22.407], [6.338, 10.613, 16.357], [6.433, 4.709, 24.249], [8.228, 3.372, 22.174], [9.934, 4.712, 24.252], [6.437, 7.503, 21.914], [4.718, 0.841, 22.361], [4.683, 1.942, 26.003], [1.182, 7.194, 26.013], [4.685, 11.073, 24.532], [6.526, 1.008, 20.366], [8.183, 7.192, 26.008], [2.934, 4.712, 24.247], [8.072, 7.359, 17.958], [8.143, 0.868, 22.406], [6.386, 9.019, 20.564], [8.113, 10.154, 20.783], [1.186, 4.383, 26.062], [8.302, 8.621, 22.098], [6.433, 8.488, 25.639], [1.182, 11.075, 24.533], [8.233, 4.798, 20.689], [8.182, 4.383, 26.064], [1.144, 3.383, 22.187], [1.182, 9.636, 26.062], [9.931, 1.989, 24.052], [4.635, 3.36, 22.206], [4.554, 4.794, 20.681], [6.407, 3.813, 20.52], [2.884, 6.149, 20.513], [9.932, 2.234, 21.909], [9.924, 7.398, 21.958], [9.932, 8.489, 25.639], [9.934, 7.24, 24.055], [4.684, 7.192, 26.011], [6.432, 3.237, 25.638], [6.431, 1.988, 24.052], [1.183, 1.942, 26.005], [2.912, 2.277, 21.954], [8.181, 9.634, 26.063], [1.045, 8.645, 21.944], [6.431, 7.236, 24.055], [1.218, 10.455, 18.417], [9.933, 3.237, 25.638], [2.932, 8.49, 25.642], [7.918, 4.697, 18.398], [8.154, 6.072, 22.373], [1.183, 5.827, 24.54], [6.434, 9.959, 24.246], [4.684, 5.826, 24.537], [8.184, 1.941, 26.009], [1.276, 10.215, 20.638], [8.184, 5.824, 24.537], [2.932, 7.24, 24.058], [2.933, 3.237, 25.634], [8.184, 11.075, 24.535], [4.683, 4.383, 26.062], [9.817, 8.771, 19.889], [9.384, 1.88, 17.064], [10.898, 0.706, 17.025], [7.031, 2.176, 13.166], [2.936, 8.346, 17.348], [1.132, 4.236, 17.048], [2.901, 3.644, 20.394], [9.894, 4.359, 16.562], [6.268, 6.076, 16.464], [7.896, 10.026, 18.612], [8.227, 3.399, 17.181], [9.688, 9.744, 16.826], [4.819, 4.4, 14.973], [2.194, 4.914, 15.853], [4.617, 8.594, 22.192], [6.769, 6.369, 20.188], [6.446, 10.974, 18.027], [6.906, 2.282, 17.958], [5.363, 7.934, 18.221], [2.902, 0.916, 20.482], [1.383, 5.013, 18.585], [9.934, 3.584, 20.3], [1.41, 2.458, 17.231], [6.188, 6.421, 18.175], [7.422, 3.646, 15.702], [4.908, 5.22, 18.652], [9.475, 8.394, 18.121]]}, "run_times": ["melt and quench of 2 cells with the learned potential PET-MAD, 64 runs (171 atoms): 2,789 to 5,677 s each on 4 vCPUs (AMD EPYC, Intel Xeon).", "r²SCAN relaxation, 128 runs (171 atoms): 146 to 1,477 s each on 16 vCPUs (AMD EPYC, Intel Xeon).", "HSE06 single point, 4 runs (171 atoms): 483 to 1,180 s each on 16 vCPUs (AMD EPYC, Intel Xeon)."]}